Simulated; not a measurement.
{"film": "amorphous In–Ga–Zn oxide (In:Ga:Zn = 1:1:4)", "defect": "an oxygen vacancy", "method": "Plane-wave PAW DFT in VASP 6.6.1, with the potentials In_d, Ga_d_GW, Zn, O and H, at 450 eV, in a periodic amorphous cell of about 72 metal atoms, made self-consistent at the one k-point (¼, ¼, ¼). Each run begins with a rough one in PBEsol, which in a charged cell gives a BRMIX warning, as it starts from neutral atoms. Every run is a single point at a structure that r²SCAN relaxed in our DFT code, in a cell that a learned potential had quenched. A defect's structure is a minimum from a search about one site. It needn't be the lowest there, nor its charge the stable one. The cell has one defect for about 100 O, and a uniform background cancels any charge. Its O are matched to the perfect film's by the least movement, which also names any vacant site, and a distance from the defect is from the nearest of that site and its H. The O K edge is the absorption of X-rays by one O's 1s electron, in the dipole approximation, as the mean of three polarisations. The cell is made self-consistent, without spin, with a whole 1s electron or half of one taken from that O and from the cell, in the meta-GGA r²SCAN or LAK. With that density held, the empty levels are found at four special k-points. A line's energy is its level, plus the cost in total energy of the whole hole in the same functional, plus one constant for each method, which puts crystalline ZnO's highest peak at 537.6 eV, the median of seven published spectra, which span 1.1 eV. Lines are Gaussians, 1 eV wide at half height, and there are no vibrations or excitations of a second electron. Everything is for 528 to 548 eV. The edge is where the cross-section first reaches 0.25 Mb, the mean energy is weighted by it, and a peak is a maximum that stands out by 3% of the highest. An initial-state shift is the depth of r²SCAN's 1s level with no hole, less the mean in the perfect cell. For that, the levels of the half of the atoms that lie furthest from the defect are aligned with the perfect cell's. The O is the hydroxyl's, or at a vacancy the one within 4 Å whose level the vacancy changes most, up or down. It's compared with the O at the same site of the perfect film. A film's spectrum would be the mean over all its O. In, Ga and Zn count as bonded to O within 2.65, 2.35 and 2.5 Å, and to H within 2.45, 2.2 and 2.25, and H to O within 1.3.", "film's_making": "The film is modelled by 6 cubic, periodic and stoichiometric cells of 156 atoms, with no surface and no hydrogen of their own. A learned potential cooled each from a melt, at 10 K/ps from 1,900 to 700 K, at no pressure. 2 more of this film's cells were dropped for beginning to crystallise. r²SCAN relaxed the cells to zero pressure, though a cube keeps a shear stress of about 1 GPa, and aged them: it put a vacancy (neutral, and +2) or a proton at each O, or a hydride beside each metal atom, relaxed, undid that and relaxed again, and kept any form that was over 0.04 eV lower with no O–O or metal–metal bond. A wider search can still find lower ones. A sputtered or ALD film isn't made so, and its structure may differ.", "known_errors": "At three sites in r²SCAN with a whole hole, a 3×3×3 mesh in place of the four k-points changed the cross-section by 1% on average, and moved the edge and peaks by at most 0.1 eV, though a faint peak can come or go. No larger cell was tried, and no second code has repeated a spectrum.", "lab_check": "Six measured peaks of crystalline β-Ga₂O₃, In₂O₃ and Mg(OH)₂ were compared with our nearest ones. On the scale that we had fixed beforehand, from the highest peaks of ZnO and MgO, r²SCAN's with a whole hole were 1.0 eV off on average, or 30% of the peaks' spacing, which misses our bar of 15%. That matched different peaks of MgO, so after seeing the spectra we set the scale here on ZnO alone. On it the miss is 0.5 eV (15%) with a whole hole in either functional, which is no fresh test. Half a hole does as well on the oxides, but gives no separate first peak in the hydroxide. The heights weren't checked, and we found no measured spectrum of a film like these or of a defect.", "series": "O K edges: oxygen vacancies in amorphous In–Ga–Zn oxide (In:Ga:Zn = 1:1:4)", "cell": {"name": "cell 1, site 103", "atoms_with_no_defect": "In12 Ga12 Zn48 O84", "side_Å": 12.49, "film's_density_g/cm³": 5.7}, "charge": "0", "metals_about_the_vacant_site_in_the_perfect_film": "Zn4", "atoms_within_4_Å_of_the_defect_or_described_below,_by_their_numbers_in_this_cell,_xyz_in_Å": "the vacant site: 0.00 0.00 0.00; Zn 56: 0.04 -0.25 -1.69; Zn 62: -1.62 0.81 0.23; Zn 69: 0.68 1.87 -0.24; Zn 38: -0.05 -2.08 0.42; Zn 36: 2.49 0.25 1.22; O 119: 1.95 -1.74 1.15; O 95: -1.15 2.75 -0.32; O 148: 1.72 2.08 1.41; O 106: -1.32 -1.52 -2.38; O 118: -0.15 1.40 -2.78; O 122: -2.43 0.49 1.97; O 81: -3.02 0.46 -1.08; O 152: 1.64 -1.12 -2.57; O 138: -2.16 -2.45 -0.13; In 11: -1.26 -0.75 3.10; O 91: -0.64 -2.59 2.27; Ga 12: -2.92 -1.31 -1.44; O 98: 2.18 2.45 -1.30; O 86: 0.59 -3.52 -0.81; O 128: 0.31 0.49 3.63; Zn 68: 3.31 -0.40 -1.94; Zn 29: 0.69 2.28 3.08; O 151: 3.96 0.41 -0.20", "about_this_form": ["In r²SCAN this form's highest filled level lies 0.3 to 0.7 eV under the conduction edge. "], "O": "atom 119", "is": "the most changed O within 4 Å", "neighbours_(and_how_many_O_each_metal_has)": "Zn at 1.89 Å (3 O), Zn at 2.05 Å (5 O), Zn at 2.06 Å (4 O), Zn at 2.15 Å (4 O)", "from_the_defect_Å": 2.86, "in_the_perfect_film": "Zn at 1.87 Å (3 O), Zn at 2.02 Å (5 O), Zn at 2.06 Å (4 O), Zn at 2.14 Å (5 O)", "moved_from_there_Å": 0.12, "initial-state_shift_in_r²SCAN_eV": 0.43, "of_which_the_change_from_the_perfect_film_eV": 0.19, "absorption_in_the_perfect_film": {"cross-section_in_Mb_at_every_0.5_eV_from_528_eV": {"r²SCAN, whole hole": "0.00 0.00 0.00 0.00 0.00 0.03 0.10 0.21 0.39 0.65 0.85 0.92 0.91 0.81 0.73 0.74 0.80 0.80 0.72 0.68 0.70 0.72 0.72 0.69 0.56 0.47 0.43 0.39 0.38 0.38 0.39 0.40 0.44 0.47 0.47 0.45 0.41 0.36 0.34 0.33 0.33", "r²SCAN, half a hole": "0.00 0.00 0.00 0.00 0.01 0.05 0.12 0.24 0.44 0.64 0.79 0.94 0.96 0.87 0.80 0.85 0.91 0.88 0.85 0.85 0.86 0.87 0.92 0.89 0.74 0.63 0.53 0.49 0.48 0.46 0.46 0.49 0.53 0.56 0.56 0.51 0.45 0.43 0.42 0.40 0.39", "LAK, whole hole": "0.00 0.00 0.00 0.00 0.01 0.04 0.12 0.24 0.42 0.68 0.85 0.90 0.86 0.76 0.69 0.71 0.77 0.77 0.69 0.65 0.67 0.70 0.70 0.67 0.54 0.45 0.42 0.38 0.36 0.37 0.38 0.39 0.42 0.45 0.46 0.44 0.41 0.36 0.34 0.33 0.32"}, "peaks_in_eV_(and_Mb)": {"r²SCAN, whole hole": "533.7 (0.92), 536.2 (0.81), 538.8 (0.72), 544.7 (0.48)", "r²SCAN, half a hole": "533.8 (0.97), 536.0 (0.91), 539.1 (0.93), 544.8 (0.56)", "LAK, whole hole": "533.5 (0.90), 536.2 (0.78), 538.6 (0.70), 544.8 (0.46)"}, "edge_eV": {"r²SCAN, whole hole": 531.63, "r²SCAN, half a hole": 531.52, "LAK, whole hole": 531.53}, "mean_energy_eV": {"r²SCAN, whole hole": 538.54, "r²SCAN, half a hole": 538.74, "LAK, whole hole": 538.49}}, "absorption_with_the_defect": {"cross-section_in_Mb_at_every_0.5_eV_from_528_eV": {"r²SCAN, whole hole": "0.00 0.00 0.00 0.00 0.00 0.04 0.15 0.28 0.45 0.75 0.99 1.00 0.91 0.75 0.66 0.68 0.74 0.75 0.68 0.63 0.67 0.69 0.67 0.63 0.51 0.45 0.44 0.40 0.38 0.39 0.42 0.44 0.44 0.45 0.45 0.44 0.39 0.35 0.33 0.34 0.35", "r²SCAN, half a hole": "0.00 0.00 0.00 0.00 0.02 0.08 0.18 0.34 0.52 0.72 0.95 1.11 1.06 0.87 0.76 0.78 0.85 0.84 0.79 0.80 0.83 0.84 0.88 0.79 0.65 0.60 0.53 0.48 0.47 0.49 0.51 0.51 0.52 0.54 0.53 0.49 0.43 0.40 0.40 0.42 0.42", "LAK, whole hole": "0.00 0.00 0.00 0.00 0.01 0.06 0.18 0.30 0.48 0.80 0.99 0.96 0.85 0.69 0.62 0.65 0.71 0.72 0.65 0.60 0.65 0.68 0.65 0.60 0.50 0.43 0.43 0.39 0.37 0.38 0.42 0.43 0.42 0.44 0.44 0.43 0.39 0.35 0.33 0.34 0.35"}, "peaks_in_eV_(and_Mb)": {"r²SCAN, whole hole": "533.2 (1.02), 536.3 (0.75), 538.4 (0.69), 544.8 (0.46)", "r²SCAN, half a hole": "533.6 (1.12), 536.2 (0.86), 539.0 (0.88), 544.7 (0.54)", "LAK, whole hole": "533.1 (1.00), 536.3 (0.73), 538.4 (0.68), 544.8 (0.45)"}, "edge_eV": {"r²SCAN, whole hole": 531.39, "r²SCAN, half a hole": 531.24, "LAK, whole hole": 531.28}, "mean_energy_eV": {"r²SCAN, whole hole": 538.42, "r²SCAN, half a hole": 538.54, "LAK, whole hole": 538.38}}, "change_from_the_perfect_film_eV": {"edge": {"r²SCAN, whole hole": -0.25, "r²SCAN, half a hole": -0.28, "LAK, whole hole": -0.25}, "mean energy": {"r²SCAN, whole hole": -0.12, "r²SCAN, half a hole": -0.2, "LAK, whole hole": -0.11}}, "run_times": ["r²SCAN ground state, with core levels and field gradients, in VASP, 2 runs (155 to 156 atoms): 558 to 739 s each on 16 vCPUs (AMD EPYC, Intel Xeon).", "r²SCAN single point with a core hole, and its absorption at that density, in VASP, 2 runs (155 to 156 atoms): 1,668 to 1,949 s each on 16 vCPUs (AMD EPYC, Intel Xeon).", "r²SCAN single point with half a core hole, and its absorption at that density, in VASP, 2 runs (155 to 156 atoms): 1,473 to 1,804 s each on 16 vCPUs (AMD EPYC, Intel Xeon).", "LAK single point with a core hole, and its absorption at that density, in VASP, 2 runs (155 to 156 atoms): 2,239 to 2,653 s each on 16 vCPUs (AMD EPYC).", "LAK ground state, with core levels and field gradients, in VASP, 2 runs (155 to 156 atoms): 659 to 803 s each on 16 vCPUs (AMD EPYC, Intel Xeon)."]}